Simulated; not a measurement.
{"formula": "Pt5SnGe", "space_group": "P4/mmm", "property": "optical response and colour of a metal", "method": {"name": "r²SCAN", "program": "dft", "known_error": "In our tests on 21 metals, its reflectance near 633 nm missed the measured one by 4 percentage points in the median, but by 19 to 28 in copper, TiN and AuAl₂, and in an earlier test by 38 in VN."}, "notes": ["The spectrum is that of independent particles, without local fields or spin–orbit coupling. The free electrons' damping isn't calculated, but taken as 0.1 eV. The transitions between bands are smeared by 0.1 eV, and their lifetimes, which would smooth peaks and dips, are left out.", "A reflectance is a flat surface's at normal incidence, and the colour is that of its mirror reflection in daylight. They and ε are means over polarisations. The film is free-standing and has that mean ε, and the sunlight is AM1.5G. The sphere is far smaller than the wavelength, and a value for a range is a mean over photon energy.", "The lowest plasmon is taken as the first energy at which ε₁ rises through zero with an ε₂ under 2, or under 5 if that zero is sharp. The strongest peak of energy loss can lie far higher. Over 8 eV ε₁ often grazes zero, so the plasmon can be many eV wide, and another zero could have counted. Its energy hasn't been tested against measurement."], "values": {"unscreened_plasma_energy_of_free_electrons_eV": 2.73, "least_unscreened_plasma_energy_over_polarisations_eV": 2.62, "polarisation_of_plasmon_and_onset": "along c", "lowest_plasmon_eV": 20.91, "interband_onset_eV": null, "reflectance_percent": {"450 nm": 60, "550 nm": 59, "633 nm": 62, "650 nm": 63}, "permittivity_at_633_nm": {"ε1": -2.8, "ε2": 32}, "interband_ε2": {"0.5 eV": 11, "0.75 eV": 14, "1 eV": 18, "1.25 eV": 60, "1.5 eV": 57, "2 eV": 31, "3 eV": 15, "5 eV": 7.1}, "plasmonic_quality_−ε1/ε2_at_633_nm": 0.09, "colour_CIELAB": {"L*": 82, "a*": 1, "b*": 0, "C*": 1}, "sunlight_absorbed_by_an_opaque_piece_percent": 39, "daylight_through_a_10_nm_film_percent": 15, "width_of_hyperbolic_range_eV": 0.0, "absorption_of_a_small_sphere_in_water_um2_per_um3": {"400 to 700 nm": 12, "700 to 1350 nm": 2.1}, "mean_interband_ε2_from_800_to_2500_nm": 32}, "structure": {"cell": {"a": 4.016, "c": 7.106}, "sites": [["Pt", "1a", 0, 0, 0], ["Pt", "4i", 0, 0.5, 0.2858], ["Sn", "1c", 0.5, 0.5, 0], ["Ge", "1b", 0, 0, 0.5]], "relaxed_in": "r²SCAN", "starting_structure": "a calculated one from the Alexandria database"}, "ground_state": {"method": "r²SCAN", "program": "dft", "energy_above_hull_meV_per_atom": 0, "magnetic_order": "none"}, "notes_on_the_results": {"notes": ["The free electrons' plasma energy is 2.73 eV (2.6 across c and 3.0 along c). The plasmon is given for light polarised along c, where the crystal conducts best. That polarisation's ε₁ first rises through zero at 0.42 eV, but with an ε₂ of 15 that is too damped to count as a plasmon. The lowest zero that is sharp, or has little loss, is the plasmon at 20.91 eV.", "Up to 8 eV, the mean ε₂ of the transitions between bands has a local peak of 60 at 1.4 eV. For light polarised along c, the ε₂ of the transitions between bands is already over 1 at 0.3 eV, the lowest energy that is looked at, so no onset is given. A clear window, in which it stays under 1 just above the plasmon, is looked for only where the plasmon lies under 5 eV.", "At 633 nm, depending on the polarisation, it reflects 60% across c and 66% along c, a contrast of 5 points by the unrounded values.", "The absorption of a small sphere of it in water has no strong, clear peak between 0.5 and 5 eV, but rises to 60 μm² per μm³ by 5 eV. The sphere's plasmon needs ε₁ near −3.5 and a small ε₂.", "From 6.63 eV to 7.12 eV, ε₁ is negative for one polarisation and positive for another, and that is the widest of several such stretches. But to count as hyperbolic it has to be larger in size than ε₂ in both, and no such range is 0.05 eV wide. Within that stretch it comes nearest at 6.88 eV, where ε is −0.30 + 6.7i across c and 0.61 + 7.8i along c."]}, "run_times": {"this_property": ["r²SCAN single point with independent-particle optics (7 atoms, 512 k-points, 121 bands, k·p interpolation between the k-points): 85 s on 4 vCPUs (AMD EPYC)."]}}